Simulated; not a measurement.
{"formula": "Mg2NiO3", "space_group": "C2/m", "property": "lattice thermal conductivity", "of": {"temperature_K": 300}, "method": {"name": "the phonons' Boltzmann equation with three-phonon, four-phonon and isotope scattering but none by spins, and wave-like tunnelling between branches, on forces from r²SCAN+U", "program": "The DFT code, phono3py 4.13 and FourPhonon 1.3, with our own scripts for the force constants", "known_error": "In our test of r²SCAN near 300 K on 44 crystals that are bonded in three dimensions, it lay typically 13% above single crystals' measured values and 50% above polycrystals', and one in ten was off by a factor of 2. None of those was a metal or a magnet, or held hydrogen."}, "notes": ["The crystal is taken as perfectly ordered, and any mixing of its elements on one kind of site, as in a solid solution, would usually lower the conductivity, and greatly if their masses differ widely.", "The conductivity is a mean over directions, for the perfect lattice as it is at 0 K, whether or not that survives to this temperature.", "The force constants were fitted to the forces in 58 randomly displaced supercells, with Born charges found by perturbation theory with PBEsol+U, on the crystal as relaxed in that, with a U of 6.2 eV on Ni.", "The forces are those of the antiferromagnetic state that was calculated, at 0 K. Heat that the spins carry is left out, and so is their scattering of phonons. That scattering would lower the lattice's part, above all where the spins are disordered. In our test at 300 K, MnF₂, MnO and MnTe, and NiO and Fe₂O₃ with a U, came out at 0.7 to 1.4 times their measured conductivities, but Cr₂O₃ at 3.4 times.", "The strongest bonds set the cubic forces' share, which says little of a loosely held atom.", "The carriers' medians are weighted by the heat that each mode carries, and that of the free path needn't be the product of the other two. These medians follow whichever modes still carry the heat, so more scattering can raise them.", "Branches are counted from the lowest at each wavevector.", "The phonons' mesh has 810 wavevectors, and a listed mode's share of the heat is that of all its equivalent wavevectors together. The modes nearest Γ also stand for the longer waves that the mesh misses, so their shares, and those of the lowest frequencies, depend on the mesh.", "Tunnelling between branches is in the conductivity, and is left out of the shares of the heat and of the medians.", "The grains' walls are taken to scatter every phonon. The values by axis within one grain have the bulk crystal's tunnelling.", "This cell is nearly made up of copies of a smaller one, whose branches it folds together, so tunnelling's share isn't settled. In our test, on structures that a learned potential relaxed and with its forces, practically pure MgO, Si and AlN in cells of 16 to 64 atoms got 11 to 25% less conductivity than in their own cells, and up to 22% of it counted as tunnelling, against under 1%.", "An element's sites are numbered in the order in which the structure lists them.", "The heat capacity and the diffusivity too are the vibrations' alone.", "Wavevectors q are in the reciprocal axes of the conventional cell.", "The remaining notes are on the crystal's structure and ground state.", "In our tests on oxides of divalent Mn or Ni, the gap in r²SCAN with a U was mostly too narrow, by up to 1.8 eV.", "r²SCAN+U can choose the wrong magnetic order, or give one to a crystal that really has none."], "structure": {"cell": {"a": 5.144, "b": 8.91, "c": 5.127, "beta": 109.53}, "sites": [["Mg", "2a", 0, 0, 0], ["Mg", "2d", 0, 0.5, 0.5], ["Mg", "4g", 0, 0.3317, 0], ["Ni", "4h", 0, 0.1664, 0.5], ["O", "4i", 0.2524, 0, 0.7525], ["O", "8j", 0.25, 0.3341, 0.7524]], "relaxed_in": "r²SCAN+U (U = 2.4 eV on Ni)", "starting_structure": "a calculated one from the Alexandria database"}, "values": {"conductivity_W_per_m_K": 24, "conductivity_by_axis_W_per_m_K": {"a": 26, "b": 23, "c": 25}, "principal_conductivities_W_per_m_K": [23, 23, 27], "isotopically_pure_conductivity_W_per_m_K": 25, "conductivity_in_100_nm_grains_W_per_m_K": 13, "conductivity_by_axis_within_one_100_nm_grain_W_per_m_K": {"a": 14, "b": 12, "c": 12}, "frequency_below_which_heat_is_carried_in_100_nm_grains_cm-1": {"50%": 158, "90%": 387}, "percent_of_heat_by_the_lowest_three_branches_in_100_nm_grains": 60, "lattice_thermal_diffusivity_mm2_per_s": 7.1, "isochoric_heat_capacity_MJ_per_m3_K": 3.41, "heat_carriers": {"median_free_path_nm": 87, "median_speed_km_per_s": 5.0, "median_lifetime_ps": 16, "percent_of_heat_capacity_that_carries_half_the_heat": 0.58}, "frequency_below_which_heat_is_carried_cm-1": {"50%": 99, "90%": 325}, "percent_of_heat_by_frequency_cm-1": {"0 to 50": 14, "50 to 100": 37, "100 to 150": 19, "150 to 200": 8, "200 to 250": 3, "250 to 300": 5, "300 to 350": 6, "350 to 400": 3, "over 400": 5}, "percent_of_heat_by_branch": {"1": 17, "2": 41, "3": 20, "4": 0, "5": 1, "6": 1, "7 to 36": 20}, "modes_that_carry_the_most_heat": [{"branch": 2, "at": "q = (1/9, 0, −1/9)", "equivalent_wavevectors": 2, "frequency_cm-1": 47, "speed_km_per_s": 5.2, "lifetime_ps": 240, "percent_of_heat": 4.7}, {"branch": 1, "at": "q = (1/9, 0, −1/9)", "equivalent_wavevectors": 2, "frequency_cm-1": 46, "speed_km_per_s": 5.2, "lifetime_ps": 230, "percent_of_heat": 4.4}, {"branch": 2, "at": "q = (0, 1/5, 1/9)", "equivalent_wavevectors": 4, "frequency_cm-1": 56, "speed_km_per_s": 5.2, "lifetime_ps": 120, "percent_of_heat": 3.8}, {"branch": 2, "at": "q = (1/9, 1/5, 0)", "equivalent_wavevectors": 4, "frequency_cm-1": 57, "speed_km_per_s": 5.2, "lifetime_ps": 110, "percent_of_heat": 3.7}, {"branch": 3, "at": "q = (0, 0, 1/9)", "equivalent_wavevectors": 2, "frequency_cm-1": 66, "speed_km_per_s": 8.5, "lifetime_ps": 67, "percent_of_heat": 3.4}, {"branch": 2, "at": "q = (0, 1/5, 0)", "equivalent_wavevectors": 2, "frequency_cm-1": 40, "speed_km_per_s": 5.3, "lifetime_ps": 150, "percent_of_heat": 3.1}, {"branch": 3, "at": "q = (1/9, 0, 0)", "equivalent_wavevectors": 2, "frequency_cm-1": 66, "speed_km_per_s": 8.6, "lifetime_ps": 57, "percent_of_heat": 2.9}, {"branch": 3, "at": "q = (0, 1/5, 0)", "equivalent_wavevectors": 2, "frequency_cm-1": 65, "speed_km_per_s": 8.5, "lifetime_ps": 35, "percent_of_heat": 1.8}], "heat_capacity_weighted_anharmonic_linewidth_percent_of_frequency": 0.96, "cubic_forces_at_classical_thermal_displacements_percent_of_harmonic": 14, "four_phonon_percent_of_heat_carrying_phonons_scattering": 5, "tunnelling_percent_of_conductivity": null}, "ground_state": {"method": "r²SCAN+U", "program": "dft", "energy_above_hull_meV_per_atom": 7, "magnetic_order": "antiferromagnetic"}, "notes_on_the_results": {"notes": ["The direction of the lowest principal value lies along b.", "The conductivity would be 6% higher without four-phonon scattering, and unchanged in the relaxation-time approximation.", "Our own correction for the longest sound waves, which phono3py's mesh samples poorly, gives 15% of the conductivity.", "Tunnelling isn't calculated again for the mean values without four-phonon scattering, with one isotope of each element and in grains, but is held at 0.76 W/(m K).", "By the fitted force constants, the lowest optical mode at Γ is 216 cm⁻¹, with 96% of its kinetic energy on Ni; and the lowest mode of the waves that double the cell, at q = (0, 0, 1/2), is 147 cm⁻¹, moving the atoms mostly along a, with 75% of its kinetic energy on Ni, 15% on O (10% on O2) and 10% on Mg (10% on Mg2).", "A separate calculation of its harmonic spectrum, by frozen waves, found no imaginary mode at its own wavevectors."]}, "run_times": {"this_property": ["Drawing of randomly displaced supercells: 3 s on 4 vCPUs (AMD EPYC).", "r²SCAN+U single point, 62 runs (spin-polarised): from 18 s (72 atoms, 6 k-points) to 80 s (120 atoms, 2×2×2 k-mesh) on 16 vCPUs, summing to 43 min.", "PBEsol+U single point (24 atoms, 45 k-points, spin-polarised): 21 s on 4 vCPUs (AMD EPYC).", "PBEsol+U single point (24 atoms, 196 k-points, spin-polarised): 15 s on 16 vCPUs (AMD EPYC).", "PBEsol+U relaxation (24 atoms, 45 k-points, spin-polarised, 5 steps): 11 s on 16 vCPUs (AMD EPYC).", "PBEsol+U single point with band energies, 3 runs (24 atoms, 196 k-points, spin-polarised): from 22 s (bands at 61 k-points) to 27 s (bands at 79 k-points) on 16 vCPUs (AMD EPYC), summing to 73 s.", "PBEsol+U DFPT permittivity and Born charges with their ground state (24 atoms, 45 k-points, 96-point k-mesh for the field's response in a reduced basis, spin-polarised): 3.7 min on 16 vCPUs (AMD EPYC).", "phono3py and FourPhonon, phonon Boltzmann transport with three-phonon scattering and randomly sampled four-phonon processes, after a fit of force constants to given forces (12 atoms, 810 three-phonon q-points): 8.5 min on 16 vCPUs (AMD EPYC).", "Together these used 15 vCPU-hours."]}}